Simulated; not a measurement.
{"formula": "Y(CO3)F", "space_group": "P-62m", "property": "spin–orbit splittings at the band edges", "method": {"name": "r²SCAN with spin–orbit coupling", "program": "dft", "known_error": "In our tests on 11 semiconductors with no atom heavier than tellurium, r²SCAN's split-off energies were typically 5% under the measured ones (in Carrier and Wei, arXiv:cond-mat/0403409), while its gaps are usually too narrow, and its spin splittings have had only one test against measurement (Sakano et al., arXiv:1205.3005)."}, "notes": ["The bands, and so the gap, were made self-consistent with spin–orbit coupling, with no atom moved.", "The remaining notes are on the crystal's structure and ground state.", "The gap in r²SCAN is typically 20 to 30% too narrow, by our tests."], "caution": "The crystal's structure or ground state is in some doubt; see the notes after the results.", "values": {"r²SCAN_gap_without_the_coupling_eV": 5.3, "r²SCAN_gap_with_the_coupling_eV": 5.3, "valence_top_at": "M", "conduction_bottom_at": "L", "valence_spin_splitting_meV": 0, "valence_spin_splitting_coefficient_α_eV_Å": "under 0.05", "conduction_spin_splitting_meV": 0, "conduction_spin_splitting_coefficient_α_eV_Å": "under 0.05"}, "structure": {"cell": {"a": 6.873, "c": 4.757}, "sites": [["Y", "3f", 0.3229, 0, 0], ["C", "3g", 0.6036, 0, 0.5], ["O", "3g", 0.4162, 0, 0.5], ["O", "6i", 0.6916, 0, 0.2641], ["F", "1a", 0, 0, 0], ["F", "2c", "1/3", "2/3", 0]], "relaxed_in": "r²SCAN", "starting_structure": "a guess, made by putting other elements into another crystal's structure, and relaxing or resizing it with learned potentials"}, "ground_state": {"method": "r²SCAN", "program": "dft", "energy_above_hull_meV_per_atom": 44, "magnetic_order": "none"}, "notes_on_the_results": {"notes": ["Without the coupling, the valence edge at M has three levels within 129 meV. With it, the second pair of levels there lies 106 meV lower than the first, and the third 129 meV lower. The closest fit to one threefold level has a split-off energy of 2.9 meV. That doesn't count as a value, since unrelated levels can fit so small an energy by chance.", "Without the coupling, the conduction edge isn't a threefold level that lies clear of the other bands, so it gets no split-off energy.", "Spins at the valence edge: the band's two branches lie within 1 meV of each other. Near M they have no splitting that is linear in k, or one with a coefficient under 0.05 eV Å. The fit gives about 0.005, which is too small to be resolved here.", "Spins at the conduction edge: the band's two branches lie within 1 meV of each other. Near L they have no splitting that is linear in k, or one with a coefficient under 0.05 eV Å. The fit gives about 0.013, which is too small to be resolved here.", "The remaining notes are on the crystal's structure and ground state.", "The crystal lies 44 meV per atom above another structure of this formula, one from our own calculations in space group P-62c."]}, "run_times": {"this_property": ["r²SCAN+SOC single point with band energies (18 atoms, 80 k-points, with a search for the band edges over many further k-points): 31 s on 16 vCPUs (AMD EPYC)."]}}